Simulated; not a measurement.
{"formula": "ScAgAu2Zn2", "space_group": "P-3m1", "property": "electric field gradients and quadrupole couplings", "method": {"name": "r²SCAN", "program": "dft", "known_error": "These runs use's own PAW data, which differ from the ground state's."}, "notes": ["The gradients are for atoms at rest. Vzz is the tensor's principal value of largest size. A coupling is the size of eQVzz/h, for the isotope's tabulated quadrupole moment Q (Stone, IAEA, INDC(NDS)-0833, 2021).", "Spin–orbit coupling is left out, which can move the gradients at and beside Au. In our tests it moved some heavy elements' by next to nothing, and Bi's in Bi₂Se₃ by over half."], "caution": "Some of these results are doubtful; see the notes after them.", "structure": {"cell": {"a": 4.459, "c": 5.965}, "sites": [["Sc", "1a", 0, 0, 0], ["Ag", "1b", 0, 0, 0.5], ["Au", "2d", "1/3", "2/3", 0.2427], ["Zn", "2d", "1/3", "2/3", 0.7156]], "relaxed_in": "r²SCAN", "starting_structure": "a calculated one from the Alexandria database"}, "values": {"sites": {"Sc": {"Vzz_1e21_V_per_m2": -1.7, "asymmetry": 0.0, "isotope": "45Sc", "quadrupole_coupling_size_MHz": 9.07, "highest_NQR_line_MHz": 1.94}, "Ag": {"Vzz_1e21_V_per_m2": 1.42, "asymmetry": 0.0}, "Au": {"Vzz_1e21_V_per_m2": 19.0, "asymmetry": 0.0, "Vzz_axis": "along c (towards a neighbouring Zn)", "isotope": "197Au", "quadrupole_coupling_size_MHz": 251, "highest_NQR_line_MHz": 125}, "Zn": {"Vzz_1e21_V_per_m2": 5.97, "asymmetry": 0.0, "isotope": "67Zn", "quadrupole_coupling_size_MHz": 17.6, "highest_NQR_line_MHz": 5.28}}}, "ground_state": {"method": "r²SCAN", "program": "dft", "energy_above_hull_meV_per_atom": 21, "magnetic_order": "none"}, "notes_on_the_results": {"notes": ["By Löwdin's projections in the DFT code, Au's d orbitals hold 9.71 electrons, and dxy + dx²−y² − (dxz + dyz)/2 − dz² is −0.03, with z along the axis of Vzz. These counts move charge from anions to cations, so they compare only between sites with like neighbours, and to about 0.03 electron. A positive imbalance makes Vzz more positive, but uneven p orbitals, which aren't counted, often outweigh it.", "The gradient at Au is less sure than the known error says. Those of linear gold(I) were 11 to 38% too small, and those of square-planar gold(III) up to 1.9 mm/s off, most of all where the measured one is near zero.", "At Sc, Ag and Zn, a coarser mesh of k-points may change the gradient by up to a quarter, or by 0.04 × 10²¹ V/m² where it is small."]}, "run_times": {"this_property": ["r²SCAN single point with electric field gradients (6 atoms, 3,888 k-points): 51 s on 4 vCPUs (Intel Xeon).", "r²SCAN single point with electric field gradients on a coarser k-mesh as a check (6 atoms, 2,156 k-points): 40 s on 4 vCPUs (Intel Xeon).", "r²SCAN single point (6 atoms, 972 k-points): 17 s on 4 vCPUs (AMD EPYC).", "Together these used 7.2 vCPU-minutes."]}}